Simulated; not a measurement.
{"formula": "Ca2Hf3O8", "space_group": "C2/m", "property": "orbital make-up of the electronic states", "method": {"name": "r²SCAN, with Löwdin's projections of the states", "program": "our DFT code", "known_error": "In our tests on 61 crystals, our DFT code and VASP agreed within 0.05 eV on a centre and 1 point on a share nine times in ten, but another choice of orbitals often changes a share by 10 to 60% of itself, and typically moves a centre by 0.1 eV, or by 0.3 for an early metal's d and 0.7 for a metal's p."}, "notes": ["Our DFT code projects the states on free atoms' orbitals, made orthogonal by Löwdin's method, and our own script averages over energy, so counts and shares are approximate.", "A shell's centre is the mean energy of the middle 80% of its filled states, over all its element's atoms, and its marks are the means around their 10% and 90% points. Its count includes its share of the bonds, so a formally empty shell has one too.", "What a shell has below the lowest energy that is counted, as in the 2s bands of N, O and F, is left out, so its count can be short.", "Energies are from the valence-band top, and states are counted down to −12 eV. A shell may have gaps between its marks, so its centre is a mean and needn't be a level. Weight in a distant band can pull a mark far out, and the centre too.", "The shares of the highest filled and the lowest empty state are means over any states that are degenerate with them. Those within 0.3 eV can differ, since a flatter band nearby can outweigh that state.", "The rest of the states lies in shells that aren't named, such as most elements' outer s, or in no orbital, as between the atoms. Most metals' empty p shells aren't projected on, so their neighbours' counts and shares take in part of that weight.", "The empty d shell of Ca is projected on for the shares, and not for the counts.", "The d shell of Ca is wide enough to take in part of the neighbours' states, so its weight in the filled states can be too high.", "These states are calculated without spin–orbit coupling, which would split Hf 5d.", "The remaining notes are on the crystal's structure and ground state.", "The gap in r²SCAN is typically 20 to 30% too narrow, by our tests."], "caution": "The crystal's structure or ground state is in some doubt; see the notes after the results.", "structure": {"cell": {"a": 11.298, "b": 6.449, "c": 5.379, "beta": 110.98}, "sites": [["Ca", "4i", 0.2796, 0, 0.8479], ["Hf", "2a", 0, 0, 0], ["Hf", "4h", 0, 0.2639, 0.5], ["O", "4i", 0.1012, 0, 0.4127], ["O", "4i", 0.396, 0, 0.5654], ["O", "8j", 0.1099, 0.2192, 0.8969]], "relaxed_in": "r²SCAN", "starting_structure": "a calculated one, made by putting other elements into a structure from the Materials Project or the Crystallography Open Database and relaxing it with the learned potential PET-OMat"}, "values": {"filled_shells": {"Hf 5d": {"electrons_per_atom": 1.7, "centre_eV": -2.69, "lower_mark_eV": -3.7, "upper_mark_eV": -1.3}, "O 2p": {"electrons_per_atom": 5.0, "centre_eV": -1.69, "lower_mark_eV": -3.3, "upper_mark_eV": -0.4}}, "shares_within_0.3_eV_of_the_valence_band_top_percent": {"O 2p": 95, "Ca 3d": 1, "Hf 5d": 1, "the rest": 2}, "shares_within_0.3_eV_of_the_conduction_band_bottom_percent": {"Hf 5d": 76, "O 2p": 13, "Ca 3d": 7, "the rest": 4}, "shares_of_the_highest_filled_state_percent": {"O 2p": 97, "Ca 3d": 1, "the rest": 2}, "shares_of_the_lowest_empty_state_percent": {"Hf 5d": 78, "O 2p": 11, "Ca 3d": 8, "the rest": 2}}, "ground_state": {"method": "r²SCAN", "program": "our DFT code", "energy_above_hull_meV_per_atom": 62, "magnetic_order": "none"}, "notes_on_the_results": {"notes": ["The remaining notes are on the crystal's structure and ground state.", "Learned potentials relaxed some other structures of this formula and put them higher, and DFT didn't calculate them, so one may still be lower."]}, "run_times": {"this_property": ["Our DFT code, r²SCAN single point with density of states, 2 runs (13 atoms, 5×5×5 k-mesh, 11×11×11 k-mesh for the density of states): 27 s each on 16 vCPUs (AMD EPYC).", "Of these, the runs added for the analysis of the shells (methods run: r²SCAN) used 7.2 vCPU-minutes.", "Of these, the runs added for the analysis of the band edges (methods run: r²SCAN) used 7.2 vCPU-minutes.", "A calculation may also rest on runs that weren't added for it."]}}